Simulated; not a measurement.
{"formula": "Pd2Pt9In", "space_group": "P4/mmm", "property": "plasma frequency and Fermi velocity", "method": {"name": "r²SCAN", "program": "The DFT code and BoltzTraP2 26.3.1", "known_error": "In our tests on 28 metals, its plasma frequencies missed the measured ones by 13% in the median and were mostly too high, most of all in the magnets Fe and FeSn, at 1.7 and 2.6 times the measured."}, "notes": ["BoltzTraP2 interpolated the bands from 13090 irreducible k-points. The sums over the Fermi surface are at 300 K, without spin–orbit coupling. The plasma frequency is Drude's, unscreened. All electrons are taken to have one mean free path λ, which isn't calculated. Correlations that make electrons heavier are left out."], "values": {"plasma_frequency_eV": 4.84, "rms_fermi_velocity_1e5_m_per_s": 3.24, "resistivity_times_mean_free_path_1e-16_ohm_m2": 8.08, "lowest_plasma_frequency_eV": 3.72, "highest_plasma_frequency_eV": 5.31, "resistivity_times_mean_free_path_along_best_axis_1e-16_ohm_m2": 6.99, "resistivity_times_mean_free_path_along_worst_axis_1e-16_ohm_m2": 11.7}, "structure": {"cell": {"a": 3.954, "c": 11.891}, "sites": [["Pd", "2g", 0, 0, 0.3369], ["Pt", "1c", 0.5, 0.5, 0], ["Pt", "2e", 0, 0.5, 0.5], ["Pt", "2h", 0.5, 0.5, 0.3346], ["Pt", "4i", 0, 0.5, 0.1705], ["In", "1a", 0, 0, 0]], "relaxed_in": "r²SCAN", "starting_structure": "a calculated one from the Alexandria database"}, "ground_state": {"method": "r²SCAN", "program": "dft", "energy_above_hull_meV_per_atom": 8, "magnetic_order": "none"}, "notes_on_the_results": {"notes": ["The plasma frequency is 5.31 eV in the ab plane and 3.72 along c, with a root mean square of 4.84. On their own k-mesh, these sums have 1.33 states per eV and atom at the Fermi level.", "The resistivity times λ is 6.99 × 10⁻¹⁶ Ω m² in the ab plane and 11.7 along c, with a harmonic mean of 8.08."]}, "run_times": {"this_property": ["r²SCAN single point with band energies (12 atoms, 256 k-points, bands at 56 k-points): 30 s on 4 vCPUs (AMD EPYC).", "r²SCAN single point with band energies, 36 runs (12 atoms, 256 k-points): from 11 s (bands at 126 k-points) to 51 s (bands at 686 k-points) on 16 vCPUs, summing to 15 min.", "BoltzTraP2, band interpolation and Boltzmann transport, 5 runs (12 atoms, 14 bands): from 4 s (56 irreducible k-points) to 41 s (1,800 irreducible k-points) on 4 vCPUs, summing to 76 s.", "BoltzTraP2, band interpolation and Boltzmann transport, 2 runs (12 atoms, 14 bands): 2.0 min (4,800 irreducible k-points) and 15 min (13,090 irreducible k-points) on 32 vCPUs.", "Together these used 13 vCPU-hours."]}}